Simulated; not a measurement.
{"formula": "YRh3Si2", "space_group": "P6/mmm", "property": "Seebeck coefficient against doping and temperature", "of": {"carriers": "electrons"}, "method": {"name": "Boltzmann equation at a constant relaxation time, on r²SCAN's bands with spin–orbit coupling", "program": "The DFT code and BoltzTraP2 26.3.1", "known_error": "In our tests on six undoped semimetals at 300 K, it had the wrong sign in four, and missed the measured coefficients by 9 to 177 μV/K. In later tests with the DFT code on ScAs and WSi₂, whose bands overlap by over 1 eV, it had the right signs, and missed their small coefficients by up to 7 μV/K. Our only test on a doped crystal whose bands overlap by over 0.1 eV in r²SCAN was Cu₃SbSe₄, which is really a semiconductor, and there it missed measured coefficients by up to 340 μV/K."}, "notes": ["Each mass is that of one parabolic band with as many electrons and the same conductivity or Seebeck coefficient. Those are of the electrons alone, and count the undoped crystal's own among them.", "The values without an axis are for grains of all orientations side by side.", "While one sign of carrier conducts, the coefficient depends on how the relaxation time changes with energy, and not on its length. The second set of values has scattering in proportion to the density of states, which in doped crystals missed measurements by more, nearly always falling short, and sometimes had the wrong sign. Among undoped semimetals it had the measured sign in CoSi, NbP, NbAs, TaAs and ScAs, but on r²SCAN's bands not in Fe₂VAl.", "Doping only moves the Fermi level in the static crystal's bands, which is crude at 10²¹ per cm³. Phonon drag and polarons are left out, and whether the crystal can be so doped or so heated isn't calculated.", "The remaining notes are on the crystal's structure and ground state.", "A real form can lie above another if it is made at high pressure or temperature. DFT can also misrank two forms, as r²SCAN puts rutile above anatase, and hcp Co above bcc."], "caution": "Some of these results are doubtful; see the notes after them.", "structure": {"cell": {"a": 5.495, "c": 3.638}, "sites": [["Y", "1a", 0, 0, 0], ["Rh", "3g", 0.5, 0, 0.5], ["Si", "2c", "1/3", "2/3", 0]], "relaxed_in": "r²SCAN", "starting_structure": "a calculated one from the Materials Project"}, "values": {"net_doping_per_cm3": [1e+18, 1e+19, 1e+20, 1e+21], "seebeck_coefficient_microvolt_per_K": {"300 K": [-3, -3, -4, -5], "600 K": [-6, -6, -6, -8], "900 K": [-7, -7, -7, -9]}, "seebeck_coefficient_with_scattering_by_density_of_states_microvolt_per_K": {"300 K": [-2, -2, -1, 3], "600 K": [-3, -3, -3, 0], "900 K": [-8, -8, -7, -5]}, "seebeck_coefficient_by_axis_microvolt_per_K": {"a": {"300 K": [-7, -7, -7, -9], "600 K": [-14, -14, -14, -16], "900 K": [-21, -21, -21, -22]}, "c": {"300 K": [-2, -2, -3, -4], "600 K": [-3, -3, -4, -6], "900 K": [-3, -3, -3, -6]}}, "conductivity_over_relaxation_time_1e18_per_ohm_m_s": {"300 K": [530, 530, 530, 550], "600 K": [530, 530, 540, 550], "900 K": [540, 540, 540, 560]}, "conductivity_over_relaxation_time_by_axis_1e18_per_ohm_m_s": {"a": {"300 K": [170, 170, 170, 180], "600 K": [170, 170, 170, 180], "900 K": [170, 170, 170, 180]}, "c": {"300 K": [1200, 1200, 1200, 1300], "600 K": [1300, 1300, 1300, 1300], "900 K": [1300, 1300, 1300, 1300]}}, "undoped_seebeck_coefficient_microvolt_per_K": {"300 K": -3, "600 K": -6, "900 K": -7}, "undoped_seebeck_coefficient_with_scattering_by_density_of_states_microvolt_per_K": {"300 K": -2, "600 K": -3, "900 K": -8}, "undoped_seebeck_coefficient_by_axis_microvolt_per_K": {"a": {"300 K": -7, "600 K": -14, "900 K": -21}, "c": {"300 K": -2, "600 K": -3, "900 K": -3}}, "undoped_conductivity_over_relaxation_time_1e18_per_ohm_m_s": {"300 K": 530, "600 K": 530, "900 K": 540}, "undoped_conductivity_over_relaxation_time_by_axis_1e18_per_ohm_m_s": {"a": {"300 K": 170, "600 K": 170, "900 K": 170}, "c": {"300 K": 1200, "600 K": 1300, "900 K": 1300}}, "undoped_carriers_of_each_sign_per_cm3": {"300 K": 8.1e+21, "600 K": 8.1e+21, "900 K": 8.2e+21}, "fermi_level_above_the_conduction_band_bottom_eV": {"300 K": [1.18, 1.18, 1.19, 1.24], "600 K": [1.18, 1.18, 1.18, 1.24], "900 K": [1.18, 1.18, 1.18, 1.24]}, "conductivity_mass_in_electron_masses": {"300 K": [0.8, 0.8, 0.8, 0.78], "600 K": [0.8, 0.8, 0.8, 0.79], "900 K": [0.8, 0.8, 0.8, 0.79]}, "seebeck_mass_in_electron_masses": {"300 K": [1.5, 1.5, 1.5, 1.5], "600 K": [1.5, 1.5, 1.5, 1.5], "900 K": [1.4, 1.4, 1.4, 1.3]}, "highest_power_factor_over_relaxation_time_1e10_W_per_m_K2_s": {"300 K": 1.6, "600 K": 3.7, "900 K": 4.8}, "doping_at_that_power_factor_per_cm3": {"300 K": 1e+21, "600 K": 1e+21, "900 K": 1e+21}, "seebeck_coefficient_at_that_power_factor_microvolt_per_K": {"300 K": -5, "600 K": -8, "900 K": -9}, "overlap_of_these_bands_eV": 2.42}, "ground_state": {"method": "r²SCAN", "program": "dft", "energy_above_hull_meV_per_atom": 48, "magnetic_order": "none"}, "notes_on_the_results": {"notes": ["The undoped crystal's own electrons and holes change the coefficient by 10 μV/K or more up to 10²¹ per cm³ at 300 K, up to 10²¹ at 600 K and up to 10²¹ at 900 K, and the second set's often at heavier doping and lower temperature too. Those values hang on the overlap, and on giving electrons and holes the same relaxation time. HSE06 gives these bands no gap.", "The bands have an overlap of 2.42 eV, against an overlap of 2.41 eV without spin–orbit coupling. A narrow gap or an overlap can change much with the method, and these results with it.", "Within 0.3 eV of their bottom, the conduction bands have minima at a point near k = (0.36, 0, 0.5) (6 valleys). Here k is in the reciprocal axes of the conventional cell. Valleys with a barrier of under 15 meV between them count as one.", "BoltzTraP2 interpolated the bands from 790 k-points that symmetry leaves distinct, and misses further points in and around the overlap by about 11 meV.", "If the real crystal has a gap, even HSE06 may leave it too narrow or closed, since the structure was relaxed without one, which can move the bonds that set it.", "The undoped values hang on the overlap, and the coefficient above all on the assumption that electrons and holes have the same relaxation time.", "The highest power factor is sought among the dopings of 10¹⁷ to 10²¹ per cm³ that give the coefficient the carriers' own sign, and leave the Fermi level within 0.5 eV of the overlap. At 300, 600 and 900 K it is still rising at one of those limits. At 300, 600 and 900 K its coefficient is under 100 μV/K in size, so the carriers' own conduction of heat would leave a poor thermoelectric.", "The remaining notes are on the crystal's structure and ground state.", "The crystal lies 48 meV per atom above another structure of this formula, one from the Materials Project in space group Imma."]}, "run_times": {"this_property": ["r²SCAN+SOC single point with band energies, 4 runs (6 atoms, 704 k-points): from 15 s (bands at 48 k-points) to 35 s (bands at 264 k-points) on 16 vCPUs, summing to 99 s.", "BoltzTraP2, band interpolation and Boltzmann transport (6 atoms, 12 bands, 790 irreducible k-points): 66 s on 4 vCPUs (AMD EPYC).", "BoltzTraP2, band interpolation and search for valleys (6 atoms, 12 bands, 790 irreducible k-points): 51 s on 4 vCPUs (AMD EPYC).", "Together these used 34 vCPU-minutes."]}}